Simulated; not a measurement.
{"material": "monolayer α-In₂Se₃ (octahedral In down) on TaSe₂", "family": "contacts to monolayer semiconductors", "design": {"channel": "octa-down-In2Se3", "contact": "TaSe2", "face": null}, "system": "monolayer α-In₂Se₃ (octahedral In down) on TaSe₂", "channel": "α-In₂Se₃ (octahedral In down)", "contact": "TaSe₂", "contact_structure": "2H", "contact_face": "(0001)", "method": "One unstrained sheet on a slab of the contact, relaxed in r²SCAN+rVV10 by our DFT code, with 0.1 eV of Gaussian smearing, from a structure that the learned potential PET-MAD had chosen and relaxed. The free sheet's HSE06 band edges, with spin–orbit shifts from r²SCAN in VASP, are placed by the electrostatic potential at the sheet's innermost atoms. The values are the cells' weighted mean.", "check_against_measurements": {"summary": "Against published spectra of 18 monolayers on clean conductors (such as those of Bruix et al.), hole barriers were 0.20 eV off (root mean square, and 0.64 at worst), and the change from one channel to another 0.13 eV off, while three monolayer transistors' electron barriers (Xing et al. and Liu et al.) were 0.16 to 0.63 eV under the calculated ones. The change from one contact to another is much less sure: in those spectra it was 0.23 eV off, no better than predicting no change (0.20), and in devices, mostly of thicker flakes that were calculated as one sheet, it was 0.34 eV off against 0.42, a gain that rests on one laboratory's series, with only 5 of 14 large calculated changes measured at half their size or more. One more measured contact gave no result, as its relaxation didn't settle. A later comparison, with one spectrum each of MoSSe, WSSe, PtTe₂, phosphorene, arsenene and PbI₂ (such as that of Sakano et al.), was worse: their hole barriers were 0.38 eV off (0.73 for phosphorene), and a change of channel 0.41 eV, against 0.73 for predicting none. Beyond those, only the dichalcogenides of Mo and W, PtSe₂, InSe and GaSe were compared. The other properties, the metallic compounds and most of the other contacts weren't.", "properties": {"electron barrier": {"bar": "missed, with an error of 0.23 eV in a change of contact in spectra, against 0.20 for predicting no change, though it met the bar in devices and, over all the spectra, for a change of channel", "least_change_taken_as_resolved": "0.45 eV"}, "hole barrier": {"bar": "missed, with an error of 0.23 eV in a change of contact in spectra, against 0.20 for predicting no change, though it met the bar in devices and, over all the spectra, for a change of channel", "least_change_taken_as_resolved": "0.45 eV"}}, "failed": {"a barrier's change between two contacts, against spectra": "an error in a change of 0.23 eV, against a bar of 0.40 and 0.20 for predicting no change, though it beat that against devices"}}, "limits": "This is an ideal, clean and static contact to an undoped sheet, unlike a metal that is evaporated straight onto one. The free sheet's edges are moved rigidly, which leaves out the contact's screening of the gap and the mixing of their states. Barriers read from transistors can be far lower. Only pure Fe, Co and Ni have spin, and no charge density wave is looked for, though a contact's free top layer can relax into one. The sheet can shift one thin slab's work function by up to about 0.3 eV.", "notes": ["its edges are moved with the potential at its middle, so once carriers enter a band that lies on one side, the barriers can be off by about 0.3 eV"], "definitions": "The electron barrier is the sheet's conduction edge less the Fermi level, and the hole barrier the Fermi level less its valence edge. The spacing is between the two facing planes of atoms. The work of separation parts the two without letting either relax.", "free_sheet": {"structure": "α", "lattice_A": [4.028, 4.028], "ionisation_energy_eV": 6.893, "electron_affinity_eV": 5.355}, "values": {"electron_barrier_eV": 0.245, "hole_barrier_eV": 1.292, "work_function_of_slab_underside_eV": 5.613, "vacuum_level_change_on_adding_sheet_eV": -1.346, "rigid_work_of_separation_J_per_m2": 0.253, "spacing_between_outer_planes_A": 3.404}, "cells": [{"contact_thickness": "2 layers", "contact_strains": [0.0106, 0.0106], "area_A2": 42.15, "weight": 0.732, "values": {"electron_barrier_eV": 0.285, "hole_barrier_eV": 1.253, "work_function_of_slab_underside_eV": 5.645, "vacuum_level_change_on_adding_sheet_eV": -1.341, "rigid_work_of_separation_J_per_m2": 0.248, "spacing_between_outer_planes_A": 3.416}, "largest_force_eV_per_A": 0.016, "structure_from_learned_potential": {"cell_A": [[0.0, 6.976, 0.0], [-6.042, -3.488, 0.0], [0.0, 0.0, 33.908]], "symbols": ["Se", "In", "Se", "In", "Se", "Se", "In", "Se", "In", "Se", "Se", "In", "Se", "In", "Se", "Se", "Se", "Se", "Se", "Ta", "Ta", "Ta", "Ta", "Se", "Se", "Se", "Se", "Se", "Se", "Se", "Se", "Ta", "Ta", "Ta", "Ta", "Se", "Se", "Se", "Se"], "positions_A": [[-9.936, 3.521, 26.908], [-9.936, 5.845, 25.667], [-9.934, 5.847, 23.154], [-7.934, 4.691, 21.462], [-9.943, 3.52, 20.154], [-5.909, 3.522, 26.902], [-5.91, 5.85, 25.667], [-5.914, 5.853, 23.153], [-3.888, 4.694, 21.488], [-5.904, 3.525, 20.192], [-7.923, 7.01, 26.908], [-7.926, 9.334, 25.666], [-7.923, 9.342, 23.152], [-5.911, 8.165, 21.476], [-7.929, 7.016, 20.156], [0.014, 3.496, 16.832], [-3.015, 1.747, 16.832], [0.004, 0.006, 16.757], [-3.017, -1.733, 16.835], [-1.026, 1.792, 15.169], [-4.021, 0.004, 15.185], [-1.031, 5.193, 15.169], [-3.971, 3.496, 15.17], [0.016, 3.496, 13.516], [-3.02, 1.744, 13.517], [0.006, 0.006, 13.548], [-3.022, -1.727, 13.514], [-5.035, -1.744, 10.292], [-2.014, 0.0, 10.292], [-5.035, 1.744, 10.292], [-2.014, 3.488, 10.292], [-1.007, 1.744, 8.654], [-4.028, 0.0, 8.654], [-1.007, 5.232, 8.654], [-4.028, 3.488, 8.654], [-5.035, -1.744, 7.0], [-2.014, 0.0, 7.0], [-5.035, 1.744, 7.0], [-2.014, 3.488, 7.0]]}, "structure_after_dft": {"cell_A": [[0.0, 6.976, 0.0], [-6.042, -3.488, 0.0], [0.0, 0.0, 33.908]], "symbols": ["Se", "In", "Se", "In", "Se", "Se", "In", "Se", "In", "Se", "Se", "In", "Se", "In", "Se", "Se", "Se", "Se", "Se", "Ta", "Ta", "Ta", "Ta", "Se", "Se", "Se", "Se", "Se", "Se", "Se", "Se", "Ta", "Ta", "Ta", "Ta", "Se", "Se", "Se", "Se"], "positions_A": [[-9.937, 3.523, 26.912], [-9.933, 5.846, 25.668], [-9.937, 5.849, 23.159], [-7.931, 4.693, 21.476], [-9.938, 3.523, 20.152], [-5.91, 3.524, 26.9], [-5.91, 5.854, 25.668], [-5.91, 5.852, 23.158], [-3.888, 4.692, 21.481], [-5.906, 3.527, 20.184], [-7.924, 7.012, 26.913], [-7.927, 9.335, 25.667], [-7.923, 9.339, 23.157], [-5.91, 8.168, 21.474], [-7.926, 7.014, 20.15], [0.022, 3.489, 16.774], [-3.03, 1.73, 16.774], [-0.002, -0.0, 16.661], [-3.031, -1.727, 16.775], [-1.054, 1.827, 15.094], [-4.025, -0.0, 15.102], [-1.056, 5.151, 15.094], [-3.933, 3.491, 15.094], [0.024, 3.49, 13.434], [-3.031, 1.726, 13.434], [0.0, 0.001, 13.506], [-3.032, -1.724, 13.432], [-5.035, -1.744, 10.364], [-2.014, 0.0, 10.364], [-5.035, 1.744, 10.364], [-2.014, 3.488, 10.364], [-1.007, 1.744, 8.721], [-4.028, 0.0, 8.721], [-1.007, 5.232, 8.721], [-4.028, 3.488, 8.721], [-5.035, -1.744, 7.066], [-2.014, 0.0, 7.066], [-5.035, 1.744, 7.066], [-2.014, 3.488, 7.066]]}}, {"contact_thickness": "2 layers", "contact_strains": [-0.029, -0.029], "area_A2": 126.45, "weight": 0.268, "values": {"electron_barrier_eV": 0.137, "hole_barrier_eV": 1.401, "work_function_of_slab_underside_eV": 5.524, "vacuum_level_change_on_adding_sheet_eV": -1.359, "rigid_work_of_separation_J_per_m2": 0.267, "spacing_between_outer_planes_A": 3.373}, "largest_force_eV_per_A": 0.036, "structure_from_learned_potential": {"cell_A": [[12.083, 0.0, 0.0], [-6.042, 10.465, 0.0], [0.0, 0.0, 34.067]], "symbols": ["Se", "In", "Se", "In", "Se", "Se", "In", "Se", "In", "Se", "Se", "In", "Se", "In", "Se", "Se", "In", "Se", "In", "Se", "Se", "In", "Se", "In", "Se", "Se", "In", "Se", "In", "Se", "Se", "In", "Se", "In", "Se", "Se", "In", "Se", "In", "Se", "Se", "In", "Se", "In", "Se", "Se", "Se", "Se", "Se", "Se", "Se", "Se", "Se", "Se", "Se", "Se", "Se", "Se", "Ta", "Ta", "Ta", "Ta", "Ta", "Ta", "Ta", "Ta", "Ta", "Ta", "Ta", "Ta", "Ta", "Se", "Se", "Se", "Se", "Se", "Se", "Se", "Se", "Se", "Se", "Se", "Se", "Se", "Se", "Se", "Se", "Se", "Se", "Se", "Se", "Se", "Se", "Se", "Se", "Se", "Se", "Ta", "Ta", "Ta", "Ta", "Ta", "Ta", "Ta", "Ta", "Ta", "Ta", "Ta", "Ta", "Ta", "Se", "Se", "Se", "Se", "Se", "Se", "Se", "Se", "Se", "Se", "Se", "Se", "Se"], "positions_A": [[10.168, 0.353, 27.056], [10.173, 2.678, 25.814], [10.16, 2.679, 23.301], [12.172, 1.536, 21.612], [10.171, 0.359, 20.297], [8.158, 3.835, 27.06], [8.16, 6.161, 25.826], [8.152, 6.171, 23.312], [10.154, 5.011, 21.635], [8.153, 3.83, 20.318], [6.143, 7.325, 27.059], [6.133, 9.647, 25.815], [6.142, 9.669, 23.302], [8.158, 8.496, 21.629], [6.162, 7.318, 20.321], [14.186, 0.352, 27.06], [14.19, 2.677, 25.82], [14.187, 2.687, 23.308], [16.196, 1.507, 21.64], [14.18, 0.355, 20.321], [12.181, 3.845, 27.06], [12.186, 6.174, 25.826], [12.18, 6.173, 23.313], [14.193, 5.02, 21.634], [12.17, 3.872, 20.323], [10.17, 7.33, 27.067], [10.16, 9.656, 25.828], [10.168, 9.655, 23.314], [12.183, 8.49, 21.632], [10.169, 7.334, 20.318], [18.221, 0.354, 27.06], [18.222, 2.679, 25.819], [18.226, 2.672, 23.307], [20.23, 1.502, 21.606], [18.203, 0.34, 20.317], [16.208, 3.84, 27.057], [16.21, 6.166, 25.818], [16.216, 6.177, 23.306], [18.225, 4.994, 21.634], [16.201, 3.834, 20.344], [14.202, 7.338, 27.058], [14.192, 9.663, 25.813], [14.204, 9.658, 23.3], [16.231, 8.501, 21.614], [14.208, 7.348, 20.325], [-0.005, -0.004, 16.964], [3.259, 0.816, 16.941], [0.937, 3.211, 16.931], [-1.403, 5.624, 16.962], [-3.732, 8.048, 16.969], [6.495, 1.623, 16.943], [4.172, 4.028, 16.893], [1.849, 6.415, 16.927], [-0.471, 8.848, 16.967], [9.749, 2.416, 16.968], [7.408, 4.836, 16.939], [5.084, 7.234, 16.931], [2.772, 9.647, 16.963], [1.384, 1.323, 15.25], [4.644, 2.134, 15.227], [2.302, 4.553, 15.215], [-0.022, 6.973, 15.258], [-2.334, 9.382, 15.268], [7.898, 2.952, 15.255], [5.571, 5.374, 15.221], [3.228, 7.784, 15.244], [0.914, 10.192, 15.265], [-0.944, 3.749, 15.26], [-3.262, 6.173, 15.265], [6.497, 8.582, 15.263], [10.21, 0.531, 15.277], [-0.022, -0.008, 13.566], [3.24, 0.788, 13.551], [0.906, 3.203, 13.546], [-1.408, 5.63, 13.564], [-3.729, 8.048, 13.568], [6.509, 1.604, 13.552], [4.174, 4.02, 13.529], [1.836, 6.446, 13.543], [-0.479, 8.855, 13.566], [9.753, 2.405, 13.565], [7.44, 4.829, 13.55], [5.098, 7.258, 13.546], [2.774, 9.67, 13.564], [-0.465, 1.878, 10.392], [2.788, 2.683, 10.392], [0.465, 5.098, 10.392], [-1.859, 7.513, 10.392], [-4.183, 9.928, 10.392], [6.042, 3.488, 10.392], [3.718, 5.903, 10.392], [1.394, 8.318, 10.392], [5.112, 0.268, 10.392], [9.295, 4.293, 10.392], [6.971, 6.708, 10.392], [4.648, 9.123, 10.392], [8.366, 1.073, 10.392], [1.394, 1.342, 8.703], [4.648, 2.147, 8.703], [2.324, 4.562, 8.703], [0.0, 6.976, 8.703], [-2.324, 9.391, 8.703], [7.901, 2.952, 8.703], [5.577, 5.366, 8.703], [3.253, 7.781, 8.703], [0.93, 10.196, 8.703], [-0.93, 3.756, 8.703], [-3.253, 6.171, 8.703], [6.506, 8.586, 8.703], [10.224, 0.537, 8.703], [-0.465, 1.878, 7.0], [2.788, 2.683, 7.0], [0.465, 5.098, 7.0], [-1.859, 7.513, 7.0], [-4.183, 9.928, 7.0], [6.042, 3.488, 7.0], [3.718, 5.903, 7.0], [1.394, 8.318, 7.0], [5.112, 0.268, 7.0], [9.295, 4.293, 7.0], [6.971, 6.708, 7.0], [4.648, 9.123, 7.0], [8.366, 1.073, 7.0]]}, "structure_after_dft": {"cell_A": [[12.083, 0.0, 0.0], [-6.042, 10.465, 0.0], [0.0, 0.0, 34.067]], "symbols": ["Se", "In", "Se", "In", "Se", "Se", "In", "Se", "In", "Se", "Se", "In", "Se", "In", "Se", "Se", "In", "Se", "In", "Se", "Se", "In", "Se", "In", "Se", "Se", "In", "Se", "In", "Se", "Se", "In", "Se", "In", "Se", "Se", "In", "Se", "In", "Se", "Se", "In", "Se", "In", "Se", "Se", "Se", "Se", "Se", "Se", "Se", "Se", "Se", "Se", "Se", "Se", "Se", "Se", "Ta", "Ta", "Ta", "Ta", "Ta", "Ta", "Ta", "Ta", "Ta", "Ta", "Ta", "Ta", "Ta", "Se", "Se", "Se", "Se", "Se", "Se", "Se", "Se", "Se", "Se", "Se", "Se", "Se", "Se", "Se", "Se", "Se", "Se", "Se", "Se", "Se", "Se", "Se", "Se", "Se", "Se", "Ta", "Ta", "Ta", "Ta", "Ta", "Ta", "Ta", "Ta", "Ta", "Ta", "Ta", "Ta", "Ta", "Se", "Se", "Se", "Se", "Se", "Se", "Se", "Se", "Se", "Se", "Se", "Se", "Se"], "positions_A": [[10.167, 0.35, 27.046], [10.171, 2.674, 25.805], [10.158, 2.673, 23.295], [12.168, 1.524, 21.616], [10.173, 0.35, 20.285], [8.154, 3.833, 27.044], [8.159, 6.157, 25.804], [8.15, 6.159, 23.293], [10.151, 4.999, 21.612], [8.149, 3.811, 20.297], [6.144, 7.32, 27.041], [6.134, 9.646, 25.803], [6.142, 9.654, 23.293], [8.159, 8.486, 21.615], [6.162, 7.311, 20.299], [14.188, 0.349, 27.043], [14.189, 2.675, 25.806], [14.188, 2.676, 23.296], [16.199, 1.496, 21.623], [14.174, 0.348, 20.304], [12.18, 3.846, 27.044], [12.187, 6.171, 25.803], [12.176, 6.163, 23.292], [14.189, 5.009, 21.62], [12.166, 3.856, 20.302], [10.169, 7.327, 27.041], [10.16, 9.654, 25.805], [10.168, 9.643, 23.293], [12.185, 8.479, 21.609], [10.167, 7.323, 20.291], [18.219, 0.349, 27.042], [18.222, 2.675, 25.804], [18.221, 2.663, 23.294], [20.233, 1.489, 21.61], [18.21, 0.333, 20.295], [16.206, 3.838, 27.04], [16.211, 6.163, 25.8], [16.213, 6.163, 23.29], [18.224, 4.984, 21.617], [16.197, 3.823, 20.318], [14.201, 7.332, 27.04], [14.194, 9.66, 25.801], [14.2, 9.643, 23.291], [16.23, 8.492, 21.607], [14.213, 7.337, 20.298], [0.004, -0.003, 16.934], [3.277, 0.806, 16.972], [0.955, 3.177, 16.906], [-1.387, 5.632, 16.916], [-3.714, 8.076, 17.012], [6.51, 1.633, 16.911], [4.227, 4.041, 16.82], [1.845, 6.398, 16.86], [-0.485, 8.867, 17.009], [9.77, 2.412, 16.934], [7.461, 4.854, 16.914], [5.07, 7.275, 16.88], [2.746, 9.682, 16.965], [1.474, 1.266, 15.228], [4.629, 2.058, 15.203], [2.313, 4.496, 15.187], [-0.046, 7.086, 15.239], [-2.324, 9.409, 15.244], [7.905, 2.948, 15.239], [5.668, 5.449, 15.196], [3.17, 7.876, 15.224], [0.842, 10.137, 15.243], [-0.921, 3.773, 15.245], [-3.267, 6.305, 15.244], [6.601, 8.569, 15.24], [10.246, 0.495, 15.256], [-0.012, -0.005, 13.56], [3.26, 0.781, 13.479], [0.921, 3.17, 13.53], [-1.388, 5.635, 13.577], [-3.708, 8.074, 13.484], [6.53, 1.619, 13.549], [4.229, 4.033, 13.548], [1.836, 6.431, 13.564], [-0.487, 8.871, 13.485], [9.774, 2.404, 13.571], [7.493, 4.842, 13.538], [5.082, 7.296, 13.554], [2.752, 9.702, 13.527], [-0.465, 1.878, 10.419], [2.788, 2.683, 10.419], [0.465, 5.098, 10.419], [-1.859, 7.513, 10.419], [-4.183, 9.928, 10.419], [6.042, 3.488, 10.419], [3.718, 5.903, 10.419], [1.394, 8.318, 10.419], [5.112, 0.268, 10.419], [9.295, 4.293, 10.419], [6.971, 6.708, 10.419], [4.648, 9.123, 10.419], [8.366, 1.073, 10.419], [1.394, 1.342, 8.73], [4.648, 2.147, 8.73], [2.324, 4.562, 8.73], [0.0, 6.976, 8.73], [-2.324, 9.391, 8.73], [7.901, 2.952, 8.73], [5.577, 5.366, 8.73], [3.253, 7.781, 8.73], [0.93, 10.196, 8.73], [-0.93, 3.756, 8.73], [-3.253, 6.171, 8.73], [6.506, 8.586, 8.73], [10.224, 0.537, 8.73], [-0.465, 1.878, 7.032], [2.788, 2.683, 7.032], [0.465, 5.098, 7.032], [-1.859, 7.513, 7.032], [-4.183, 9.928, 7.032], [6.042, 3.488, 7.032], [3.718, 5.903, 7.032], [1.394, 8.318, 7.032], [5.112, 0.268, 7.032], [9.295, 4.293, 7.032], [6.971, 6.708, 7.032], [4.648, 9.123, 7.032], [8.366, 1.073, 7.032]]}}], "notes_on_the_results": {"notes": ["in the first cell, the contact's top layer has distorted, by up to 0.10 Å, as in a charge density wave that fits this cell or by the sheet's pull, while the slab's bottom was held flat, so the barriers and the step in the vacuum level include any change that this makes in the contact", "in the second cell, the contact's top layer has distorted, by up to 0.13 Å, as in a charge density wave that fits this cell or by the sheet's pull, while the slab's bottom was held flat, so the barriers and the step in the vacuum level include any change that this makes in the contact", "the sheet is polar, so its ionisation energy and affinity are those of the side that faces the contact; on the free sheet's far side the vacuum level differs from that side's by −1.36 eV, in r²SCAN"]}, "run_times": ["starting structure from the learned potential PET-MAD, 2 runs (39 to 123 atoms): 23 to 44 s each on 16 vCPUs (AMD EPYC).", "r²SCAN+rVV10 relaxation in our DFT code (39 atoms): 270 s on 16 vCPUs (AMD EPYC).", "r²SCAN+rVV10 single point in our DFT code (39 atoms): 79 s on 16 vCPUs (AMD EPYC).", "r²SCAN+rVV10 single points on the whole and its two parts in our DFT code (39 atoms): 103 s on 16 vCPUs (AMD EPYC).", "r²SCAN+rVV10 relaxation in our DFT code (123 atoms): 2,451 s on 60 vCPUs (AMD EPYC).", "r²SCAN+rVV10 single point in our DFT code (123 atoms): 247 s on 60 vCPUs (AMD EPYC).", "r²SCAN+rVV10 single points on the whole and its two parts in our DFT code (123 atoms): 320 s on 60 vCPUs (AMD EPYC)."]}